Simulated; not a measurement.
{"formula": "La3Zn2Ge2", "space_group": "Immm", "property": "orbital make-up of the electronic states", "method": {"name": "r²SCAN, with Löwdin's projections of the states", "program": "our DFT code", "known_error": "In our tests on 61 crystals, our DFT code and VASP agreed within 0.05 eV on a centre and 1 point on a share nine times in ten, but another choice of orbitals often changes a share by 10 to 60% of itself, and typically moves a centre by 0.1 eV, or by 0.3 for an early metal's d and 0.7 for a metal's p."}, "notes": ["Our DFT code projects the states on free atoms' orbitals, made orthogonal by Löwdin's method, and our own script averages over energy, so counts and shares are approximate.", "A shell's centre is the mean energy of the middle 80% of its filled states, over all its element's atoms, and its marks are the means around their 10% and 90% points. Its count includes its share of the bonds, so a formally empty shell has one too.", "In our tests against measurement (in arXiv:1505.05245 and arXiv:2007.11150), r²SCAN put the d states of Zn and Cd 1.6 to 3.2 eV too high.", "Energies are from the Fermi level, and states are counted down to −12 eV, or −17 for La 5d, Zn 3d, Ge 4s and Ge 4p. A shell may have gaps between its marks, so its centre is a mean and needn't be a level. Weight in a distant band can pull a mark far out, and the centre too.", "Densities of states are of both spins, and are converged to about 5%, except beside narrow peaks and in dips. Those at the Fermi level are averaged over about 0.1 eV, so beside a steep edge they take in its tail.", "The rest of the states lies in shells that aren't named, such as most elements' outer s, or in no orbital, as between the atoms. Most metals' empty p shells aren't projected on, so their neighbours' counts and shares take in part of that weight.", "The d shell of La is wide enough to take in part of the neighbours' states, so its weight in the filled states and at the Fermi level can be too high.", "The f shell of La is empty in the free atom, so its count is mixed in from other states, and its weight in the filled states and at the Fermi level depends much on the projection."], "caution": "The crystal's structure or ground state is in some doubt; see the notes after the results.", "structure": {"cell": {"a": 4.229, "b": 4.463, "c": 18.922}, "sites": [["La", "2a", 0, 0, 0], ["La", "4j", 0.5, 0, 0.1861], ["Zn", "4i", 0, 0, 0.4357], ["Ge", "4j", 0.5, 0, 0.3601]], "relaxed_in": "r²SCAN", "starting_structure": "a calculated one from the Alexandria database"}, "values": {"filled_shells": {"La 5d": {"electrons_per_atom": 2.2, "centre_eV": -1.79, "lower_mark_eV": -6.4, "upper_mark_eV": -0.3}, "La 4f": {"electrons_per_atom": 0.1, "centre_eV": -1.41, "lower_mark_eV": -4.8, "upper_mark_eV": -0.3}, "Zn 3d": {"electrons_per_atom": 9.9, "centre_eV": -7.4, "lower_mark_eV": -7.9, "upper_mark_eV": -7.1}, "Ge 4s": {"electrons_per_atom": 1.4, "centre_eV": -8.29, "lower_mark_eV": -9.0, "upper_mark_eV": -5.1}, "Ge 4p": {"electrons_per_atom": 3.3, "centre_eV": -1.96, "lower_mark_eV": -4.3, "upper_mark_eV": -0.9}}, "states_at_the_fermi_level_per_eV_per_atom": 0.43, "mean_states_per_eV_per_atom_in_ranges_from_the_fermi_level": {"−1.5 to 0 eV": 0.69, "−0.3 to 0 eV": 0.34, "0 to 0.3 eV": 0.82, "0 to 1.5 eV": 0.64}, "shares_at_the_fermi_level_percent": {"La 5d": 71, "Ge 4p": 6, "La 4f": 5, "Zn 3d": 1, "the rest": 18}, "states_at_the_fermi_level_per_eV_per_atom_of_its_element": {"La 5d": 0.71, "La 4f": 0.049, "Zn 3d": 0.008, "Ge 4s": 0.006, "Ge 4p": 0.086}}, "ground_state": {"method": "r²SCAN", "program": "our DFT code", "energy_above_hull_meV_per_atom": 8, "magnetic_order": "antiferromagnetic"}, "notes_on_the_results": {"notes": ["Within 1.5 eV of the Fermi level the density of states, per eV and atom and averaged over about 0.1 eV, is highest (1.13) at −1.25 eV. It stays above half of that from −2.23 to −0.58 eV, which reaches beyond those 1.5 eV. Within 1.5 eV of the Fermi level it is lowest (0.32) at −0.10 eV.", "The remaining notes are on the crystal's structure and ground state.", "Only some starts reach its moments, and DFT often gives such a metal moments that the real one lacks, so this one's may not be real."]}, "run_times": {"this_property": ["Our DFT code, r²SCAN single point with density of states (14 atoms, 216 k-points, 960-point k-mesh for the density of states, spin-polarised): 92 s on 16 vCPUs (AMD EPYC)."]}}